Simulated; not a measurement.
{"material": "amorphous Ta₀.₉Al₀.₁O₂.₀₆N₀.₂₃ on 4H-SiC", "family": "amorphous insulators on GaN and silicon carbide", "design": {"channel": "4H-SiC", "host": "Ta", "guest": "Al", "share": 0.1, "nitrogen": 0.1}, "what": "one periodic stack of amorphous Ta₀.₉Al₀.₁O₂.₀₆N₀.₂₃ and 4H-SiC(0001), with two interfaces", "formula": "Al3Ta27C120H24N8O72Si120", "method": "Quenched from the melt with the learned potential PET-MAD, and partly relaxed in r²SCAN with the channel's inner planes held. The barriers use this stack's line-up, HSE06 edges for the channel, and dielectric-dependent PBE0 edges for the vibrating glass. The channel is two mirrored halves, whose backs are capped with hydrogen and face each other across a gap.", "check_against_measurements": {"summary": "Barriers for holes were compared with 18 photoemission values from three groups, mostly of simple oxides on GaN. A change of insulator within one group's values was 0.63 eV off, against 1.03 eV for predicting no change, but among the metal oxides alone it was hardly better than predicting no change. Barriers for electrons failed the same check (1.6 eV off, no better than no change), and oxynitrides, the interface's own dipole and the other properties are unchecked.", "properties": {"barrier for holes": {"bar": "missed, with an error in a change of 0.63 eV, where 0.5 was allowed and predicting no change gives 1.03", "least_change_taken_as_resolved": "0.65 eV"}}, "failed": {"barrier for electrons": "an error in a change of 1.63 eV, against a bar of 0.50 and 1.60 for predicting no change"}}, "known_limit": "Against 12 measured cases on GaN and SiC, ten of this method's conduction edges were within about 0.8 eV, as often high as low. MgO's was about 3 eV too low, and that of an oxide of Al and Ti 1.5 eV too high. So a change in the barrier for electrons between insulators was no better than predicting none.", "caveats": ["By our own rule, a cell is partly crystallised if its cations' strongest Bragg peak is over half a perfect crystal's. Glassy ones have 0.15 to 0.4 of it, and some lie between.", "The hybrid's gaps of these glasses can miss those of real films by about 2 eV either way. Silica's is 9.9 eV against a measured 8.9 (Afanas'ev and Stesmans, 2000), and MgO's barriers on GaN are 2.3 eV for holes and 0.1 for electrons, against a measured 1.2 and 2.8 (Supardan and colleagues, 2019)."], "quench_ps": 13.8, "partly_crystallised": false, "strongest_bragg_peak_of_the_cations": 0.26, "barriers_ev": {"electrons": 0.381, "holes": 1.442}, "r2scan_gap_at_one_k_point_ev": 2.724, "largest_force_left_ev_angstrom": 0.072, "structure_from_learned_potential": {"lattice_angstrom": [[9.228, 5.328, 0.0], [-9.228, 5.328, 0.0], [0.0, 0.0, 45.861]], "sites_fractional": [["Si", 0.0001, 0.5036, 0.5964], ["Si", 0.1663, 0.8368, 0.5972], ["Si", 0.9975, 0.0004, 0.5978], ["Si", 0.1693, 0.3367, 0.5979], ["Si", 0.3364, 0.6724, 0.598], ["Si", 0.331, 0.1687, 0.5991], ["Si", 0.4996, 0.5027, 0.598], ["Si", 0.6617, 0.8325, 0.5976], ["Si", 0.5006, 0.004, 0.5956], ["Si", 0.6639, 0.3339, 0.5965], ["Si", 0.8276, 0.6658, 0.5975], ["Si", 0.8315, 0.1719, 0.5979], ["C", 0.1674, 0.6698, 0.5846], ["C", 0.3325, 0.0037, 0.584], ["C", 0.1647, 0.1674, 0.5843], ["C", 0.3342, 0.504, 0.5843], ["C", 0.499, 0.8365, 0.5827], ["C", 0.4972, 0.3344, 0.5844], ["C", 0.664, 0.6676, 0.5835], ["C", 0.8316, 0.0027, 0.5854], ["C", 0.6666, 0.1697, 0.583], ["C", 0.8321, 0.5013, 0.5835], ["C", 0.997, 0.8332, 0.5843], ["C", 0.0013, 0.3362, 0.5844], ["Si", 0.167, 0.6673, 0.5428], ["Si", 0.3331, 0.001, 0.5427], ["Si", 0.1664, 0.1667, 0.543], ["Si", 0.3338, 0.5009, 0.5429], ["Si", 0.4998, 0.8335, 0.5423], ["Si", 0.4991, 0.3333, 0.5429], ["Si", 0.6659, 0.6666, 0.5426], ["Si", 0.8331, 0.0006, 0.5432], ["Si", 0.6668, 0.1671, 0.5422], ["Si", 0.833, 0.5003, 0.5424], ["Si", 0.9992, 0.8332, 0.5428], ["Si", 0.0004, 0.3336, 0.5428], ["C", 0.1667, 0.5, 0.529], ["C", 0.3333, 0.8333, 0.529], ["C", 0.1667, 1.0, 0.529], ["C", 0.3333, 0.3333, 0.529], ["C", 0.5, 0.6667, 0.529], ["C", 0.5, 0.1667, 0.529], ["C", 0.6667, 0.5, 0.529], ["C", 0.8333, 0.8333, 0.529], ["C", 0.6667, 1.0, 0.529], ["C", 0.8333, 0.3333, 0.529], ["C", 0.0, 0.6667, 0.529], ["C", 0.0, 0.1667, 0.529], ["Si", 0.1667, 0.5, 0.4877], ["Si", 0.3333, 0.8333, 0.4877], ["Si", 0.1667, 1.0, 0.4877], ["Si", 0.3333, 0.3333, 0.4877], ["Si", 0.5, 0.6667, 0.4877], ["Si", 0.5, 0.1667, 0.4877], ["Si", 0.6667, 0.5, 0.4877], ["Si", 0.8333, 0.8333, 0.4877], ["Si", 0.6667, 1.0, 0.4877], ["Si", 0.8333, 0.3333, 0.4877], ["Si", 0.0, 0.6667, 0.4877], ["Si", 0.0, 0.1667, 0.4877], ["C", 0.1667, 0.6667, 0.474], ["C", 0.3333, 0.0, 0.474], ["C", 0.1667, 0.1667, 0.474], ["C", 0.3333, 0.5, 0.474], ["C", 0.5, 0.8333, 0.474], ["C", 0.5, 0.3333, 0.474], ["C", 0.6667, 0.6667, 0.474], ["C", 0.8333, 0.0, 0.474], ["C", 0.6667, 0.1667, 0.474], ["C", 0.8333, 0.5, 0.474], ["C", 0.0, 0.8333, 0.474], ["C", 0.0, 0.3333, 0.474], ["Si", 0.1667, 0.6667, 0.4328], ["Si", 0.3333, 0.0, 0.4328], ["Si", 0.1667, 0.1667, 0.4328], ["Si", 0.3333, 0.5, 0.4328], ["Si", 0.5, 0.8333, 0.4328], ["Si", 0.5, 0.3333, 0.4328], ["Si", 0.6667, 0.6667, 0.4328], ["Si", 0.8333, 0.0, 0.4328], ["Si", 0.6667, 0.1667, 0.4328], ["Si", 0.8333, 0.5, 0.4328], ["Si", 0.0, 0.8333, 0.4328], ["Si", 0.0, 0.3333, 0.4328], ["C", 1.0, 0.5, 0.4192], ["C", 0.1667, 0.8333, 0.4192], ["C", 0.0, 0.0, 0.4192], ["C", 0.1667, 0.3333, 0.4192], ["C", 0.3333, 0.6667, 0.4192], ["C", 0.3333, 0.1667, 0.4192], ["C", 0.5, 0.5, 0.4192], ["C", 0.6667, 0.8333, 0.4192], ["C", 0.5, 1.0, 0.4192], ["C", 0.6667, 0.3333, 0.4192], ["C", 0.8333, 0.6667, 0.4192], ["C", 0.8333, 0.1667, 0.4192], ["Si", 1.0, 0.5, 0.3779], ["Si", 0.1667, 0.8333, 0.3779], ["Si", 0.0, 0.0, 0.3779], ["Si", 0.1667, 0.3333, 0.3779], ["Si", 0.3333, 0.6667, 0.3779], ["Si", 0.3333, 0.1667, 0.3779], ["Si", 0.5, 0.5, 0.3779], ["Si", 0.6667, 0.8333, 0.3779], ["Si", 0.5, 1.0, 0.3779], ["Si", 0.6667, 0.3333, 0.3779], ["Si", 0.8333, 0.6667, 0.3779], ["Si", 0.8333, 0.1667, 0.3779], ["C", 0.1667, 0.6667, 0.3642], ["C", 0.3333, 0.0, 0.3642], ["C", 0.1667, 0.1667, 0.3642], ["C", 0.3333, 0.5, 0.3642], ["C", 0.5, 0.8333, 0.3642], ["C", 0.5, 0.3333, 0.3642], ["C", 0.6667, 0.6667, 0.3642], ["C", 0.8333, 0.0, 0.3642], ["C", 0.6667, 0.1667, 0.3642], ["C", 0.8333, 0.5, 0.3642], ["C", 0.0, 0.8333, 0.3642], ["C", 0.0, 0.3333, 0.3642], ["H", 0.1667, 0.6667, 0.3409], ["H", 0.3333, 0.0, 0.3409], ["H", 0.1667, 0.1667, 0.3409], ["H", 0.3333, 0.5, 0.3409], ["H", 0.5, 0.8333, 0.3409], ["H", 0.5, 0.3333, 0.3409], ["H", 0.6667, 0.6667, 0.3409], ["H", 0.8333, 0.0, 0.3409], ["H", 0.6667, 0.1667, 0.3409], ["H", 0.8333, 0.5, 0.3409], ["H", 0.0, 0.8333, 0.3409], ["H", 0.0, 0.3333, 0.3409], ["Si", 0.0014, 0.5095, 0.9998], ["Si", 0.166, 0.8386, 1.0], ["Si", 0.0041, 0.009, 0.9995], ["Si", 0.1697, 0.3431, 0.0004], ["Si", 0.3347, 0.6717, 0.0001], ["Si", 0.3324, 0.1707, 0.9993], ["Si", 0.5034, 0.5052, 0.999], ["Si", 0.6686, 0.8395, 0.0001], ["Si", 0.5005, 0.0074, 0.0001], ["Si", 0.6654, 0.3369, 0.9992], ["Si", 0.8318, 0.6703, 0.999], ["Si", 0.8345, 0.1761, 0.0019], ["C", 0.1688, 0.6734, 0.0142], ["C", 0.3327, 0.0045, 0.0136], ["C", 0.1686, 0.1735, 0.0134], ["C", 0.3381, 0.5064, 0.0138], ["C", 0.5019, 0.8395, 0.0128], ["C", 0.4994, 0.3366, 0.0132], ["C", 0.6677, 0.6723, 0.0132], ["C", 0.8355, 0.0064, 0.0136], ["C", 0.6667, 0.1725, 0.0142], ["C", 0.8317, 0.5039, 0.0132], ["C", 0.9982, 0.838, 0.0131], ["C", 0.0016, 0.3414, 0.014], ["Si", 0.167, 0.6678, 0.0549], ["Si", 0.3331, 0.0006, 0.0548], ["Si", 0.1671, 0.1678, 0.0547], ["Si", 0.3345, 0.501, 0.0548], ["Si", 0.5002, 0.8343, 0.0546], ["Si", 0.4997, 0.3338, 0.0545], ["Si", 0.6669, 0.6675, 0.0546], ["Si", 0.8339, 0.0008, 0.0549], ["Si", 0.6665, 0.1679, 0.0551], ["Si", 0.8329, 0.5006, 0.0545], ["Si", 0.9994, 0.8339, 0.0545], ["Si", 0.0004, 0.335, 0.055], ["C", 0.1667, 0.5, 0.0685], ["C", 0.3333, 0.8333, 0.0685], ["C", 0.1667, 1.0, 0.0685], ["C", 0.3333, 0.3333, 0.0685], ["C", 0.5, 0.6667, 0.0685], ["C", 0.5, 0.1667, 0.0685], ["C", 0.6667, 0.5, 0.0685], ["C", 0.8333, 0.8333, 0.0685], ["C", 0.6667, 1.0, 0.0685], ["C", 0.8333, 0.3333, 0.0685], ["C", 0.0, 0.6667, 0.0685], ["C", 0.0, 0.1667, 0.0685], ["Si", 0.1667, 0.5, 0.1098], ["Si", 0.3333, 0.8333, 0.1098], ["Si", 0.1667, 1.0, 0.1098], ["Si", 0.3333, 0.3333, 0.1098], ["Si", 0.5, 0.6667, 0.1098], ["Si", 0.5, 0.1667, 0.1098], ["Si", 0.6667, 0.5, 0.1098], ["Si", 0.8333, 0.8333, 0.1098], ["Si", 0.6667, 1.0, 0.1098], ["Si", 0.8333, 0.3333, 0.1098], ["Si", 0.0, 0.6667, 0.1098], ["Si", 0.0, 0.1667, 0.1098], ["C", 0.1667, 0.6667, 0.1236], ["C", 0.3333, 0.0, 0.1236], ["C", 0.1667, 0.1667, 0.1236], ["C", 0.3333, 0.5, 0.1236], ["C", 0.5, 0.8333, 0.1236], ["C", 0.5, 0.3333, 0.1236], ["C", 0.6667, 0.6667, 0.1236], ["C", 0.8333, 0.0, 0.1236], ["C", 0.6667, 0.1667, 0.1236], ["C", 0.8333, 0.5, 0.1236], ["C", 0.0, 0.8333, 0.1236], ["C", 0.0, 0.3333, 0.1236], ["Si", 0.1667, 0.6667, 0.1647], ["Si", 0.3333, 0.0, 0.1647], ["Si", 0.1667, 0.1667, 0.1647], ["Si", 0.3333, 0.5, 0.1647], ["Si", 0.5, 0.8333, 0.1647], ["Si", 0.5, 0.3333, 0.1647], ["Si", 0.6667, 0.6667, 0.1647], ["Si", 0.8333, 0.0, 0.1647], ["Si", 0.6667, 0.1667, 0.1647], ["Si", 0.8333, 0.5, 0.1647], ["Si", 0.0, 0.8333, 0.1647], ["Si", 0.0, 0.3333, 0.1647], ["C", 1.0, 0.5, 0.1783], ["C", 0.1667, 0.8333, 0.1783], ["C", 0.0, 0.0, 0.1783], ["C", 0.1667, 0.3333, 0.1783], ["C", 0.3333, 0.6667, 0.1783], ["C", 0.3333, 0.1667, 0.1783], ["C", 0.5, 0.5, 0.1783], ["C", 0.6667, 0.8333, 0.1783], ["C", 0.5, 1.0, 0.1783], ["C", 0.6667, 0.3333, 0.1783], ["C", 0.8333, 0.6667, 0.1783], ["C", 0.8333, 0.1667, 0.1783], ["Si", 1.0, 0.5, 0.2196], ["Si", 0.1667, 0.8333, 0.2196], ["Si", 0.0, 0.0, 0.2196], ["Si", 0.1667, 0.3333, 0.2196], ["Si", 0.3333, 0.6667, 0.2196], ["Si", 0.3333, 0.1667, 0.2196], ["Si", 0.5, 0.5, 0.2196], ["Si", 0.6667, 0.8333, 0.2196], ["Si", 0.5, 1.0, 0.2196], ["Si", 0.6667, 0.3333, 0.2196], ["Si", 0.8333, 0.6667, 0.2196], ["Si", 0.8333, 0.1667, 0.2196], ["C", 0.1667, 0.6667, 0.2334], ["C", 0.3333, 0.0, 0.2334], ["C", 0.1667, 0.1667, 0.2334], ["C", 0.3333, 0.5, 0.2334], ["C", 0.5, 0.8333, 0.2334], ["C", 0.5, 0.3333, 0.2334], ["C", 0.6667, 0.6667, 0.2334], ["C", 0.8333, 0.0, 0.2334], ["C", 0.6667, 0.1667, 0.2334], ["C", 0.8333, 0.5, 0.2334], ["C", 0.0, 0.8333, 0.2334], ["C", 0.0, 0.3333, 0.2334], ["H", 0.1667, 0.6667, 0.2567], ["H", 0.3333, 0.0, 0.2567], ["H", 0.1667, 0.1667, 0.2567], ["H", 0.3333, 0.5, 0.2567], ["H", 0.5, 0.8333, 0.2567], ["H", 0.5, 0.3333, 0.2567], ["H", 0.6667, 0.6667, 0.2567], ["H", 0.8333, 0.0, 0.2567], ["H", 0.6667, 0.1667, 0.2567], ["H", 0.8333, 0.5, 0.2567], ["H", 0.0, 0.8333, 0.2567], ["H", 0.0, 0.3333, 0.2567], ["O", 0.1731, 0.3665, 0.9655], ["O", 0.7533, 0.7812, 0.7767], ["O", 0.6701, 0.3345, 0.6324], ["O", 0.5626, 0.7227, 0.734], ["Ta", 0.8398, 0.0243, 0.9462], ["O", 0.4988, 0.4946, 0.6342], ["O", 0.7838, 0.4764, 0.6791], ["O", 0.0443, 0.3102, 0.8002], ["Ta", 0.0122, 0.6886, 0.9361], ["Ta", 0.1531, 0.9935, 0.6564], ["Ta", 0.6805, 0.0279, 0.8782], ["O", 0.7132, 0.4485, 0.8647], ["O", 0.8917, 0.6033, 0.7695], ["Al", 0.912, 0.771, 0.7787], ["Ta", 0.7783, 0.4303, 0.7895], ["O", 0.706, 0.2854, 0.7578], ["N", 0.6258, 0.4495, 0.8036], ["O", 0.192, 0.1576, 0.6855], ["O", 0.8154, 0.2342, 0.8616], ["O", 0.1912, 0.2093, 0.7445], ["O", 0.92, 0.3177, 0.6884], ["O", 0.6853, 0.8569, 0.9637], ["O", 0.1751, 0.1924, 0.9051], ["O", 0.2454, 0.4413, 0.6879], ["Ta", 0.4999, 0.8601, 0.6555], ["O", 0.0716, 0.223, 0.8514], ["O", 0.2237, 0.8388, 0.8219], ["O", 0.1394, 0.655, 0.9154], ["O", 0.9895, 0.5006, 0.633], ["O", 0.5049, 0.0279, 0.9649], ["O", 0.8261, 0.6602, 0.9628], ["O", 0.0551, 0.9025, 0.7591], ["Ta", 0.1696, 0.5172, 0.9412], ["O", 0.6662, 0.9371, 0.6818], ["O", 0.5185, 0.0004, 0.8517], ["N", 0.3643, 0.4217, 0.8589], ["O", 0.508, 0.007, 0.6317], ["N", 0.3054, 0.5389, 0.9058], ["O", 0.3373, 0.0451, 0.9165], ["Ta", 0.1895, 0.3334, 0.7745], ["O", 0.1146, 0.8882, 0.6926], ["Ta", 0.4083, 0.8648, 0.824], ["Ta", 0.2662, 0.8234, 0.7189], ["N", 0.7801, 0.9828, 0.8454], ["O", 0.6222, 0.6644, 0.8416], ["O", 0.0377, 0.8702, 0.9173], ["O", 0.5275, 0.5129, 0.9636], ["N", 0.3158, 0.1672, 0.6371], ["O", 0.9245, 0.8192, 0.8169], ["O", 0.3514, 0.6937, 0.6335], ["O", 0.6047, 0.6118, 0.9035], ["O", 0.6917, 0.0133, 0.7394], ["O", 0.3466, 0.5166, 0.7742], ["Ta", 0.8918, 0.1834, 0.8286], ["O", 0.3776, 0.7059, 0.8479], ["O", 0.5289, 0.79, 0.7989], ["O", 0.301, 0.0104, 0.7309], ["Ta", 0.4569, 0.6309, 0.8779], ["O", 0.8269, 0.1993, 0.6332], ["Al", 0.4522, 0.7, 0.7637], ["Ta", 0.8379, 0.3612, 0.655], ["O", 0.0724, 0.4653, 0.8665], ["N", 0.0161, 0.5351, 0.963], ["O", 0.0023, 0.9902, 0.6342], ["O", 0.1068, 0.6236, 0.709], ["O", 0.5346, 0.335, 0.9166], ["O", 0.4969, 0.0068, 0.7901], ["Ta", 0.7187, 0.8762, 0.7151], ["O", 0.1511, 0.8431, 0.9645], ["N", 0.0106, 0.0298, 0.9613], ["O", 0.3368, 0.7624, 0.75], ["O", 0.804, 0.6519, 0.6328], ["O", 0.0076, 0.7053, 0.8651], ["Ta", 0.5184, 0.1609, 0.9347], ["O", 0.0368, 0.3407, 0.9178], ["O", 0.5617, 0.8338, 0.8899], ["O", 0.6338, 0.1294, 0.9093], ["Ta", 0.9196, 0.5089, 0.8633], ["O", 0.3277, 0.6626, 0.9647], ["Ta", 0.3152, 0.3298, 0.6629], ["O", 0.1548, 0.0165, 0.8533], ["Ta", 0.254, 0.208, 0.8422], ["O", 0.6415, 0.8223, 0.6325], ["O", 0.9141, 0.5045, 0.8234], ["O", 0.4439, 0.2371, 0.8429], ["Ta", 0.1551, 0.362, 0.8861], ["O", 0.1686, 0.854, 0.6329], ["Ta", 0.1727, 0.0553, 0.9305], ["Ta", 0.7236, 0.8276, 0.8149], ["O", 0.1892, 0.3433, 0.6333], ["O", 0.7172, 0.712, 0.689], ["Ta", 0.1253, 0.0249, 0.7275], ["O", 0.4926, 0.4099, 0.6833], ["O", 0.6522, 0.3298, 0.9633], ["O", 0.8305, 0.0348, 0.9067], ["O", 0.241, 0.2272, 0.8022], ["Al", 0.0743, 0.8434, 0.8391], ["Ta", 0.652, 0.5188, 0.9316], ["Ta", 0.5674, 0.446, 0.8424], ["O", 0.8294, 0.1734, 0.9656], ["Ta", 0.6771, 0.106, 0.7732], ["O", 0.0813, 0.3822, 0.7445], ["Ta", 0.0946, 0.4451, 0.7072], ["Ta", 0.673, 0.5591, 0.6656], ["N", 0.3836, 0.8505, 0.6877], ["O", 0.802, 0.0429, 0.7935], ["O", 0.839, 0.5527, 0.9145], ["O", 0.3263, 0.1633, 0.9633], ["O", 0.7694, 0.2465, 0.8068], ["O", 0.9247, 0.9706, 0.7176]]}, "structure_after_r2scan": {"lattice_angstrom": [[9.228, 5.328, 0.0], [-9.228, 5.328, 0.0], [0.0, 0.0, 45.861]], "sites_fractional": [["Si", 0.9996, 0.4992, 0.5964], ["Si", 0.1661, 0.8325, 0.5969], ["Si", 0.9974, 0.9963, 0.5977], ["Si", 0.1695, 0.3326, 0.5981], ["Si", 0.336, 0.6678, 0.5979], ["Si", 0.3303, 0.1636, 0.5988], ["Si", 0.4991, 0.4985, 0.5981], ["Si", 0.6624, 0.8291, 0.5973], ["Si", 0.5003, 0.9996, 0.5962], ["Si", 0.6646, 0.3311, 0.5967], ["Si", 0.8279, 0.6621, 0.5974], ["Si", 0.831, 0.1672, 0.5975], ["C", 0.1669, 0.6657, 0.5846], ["C", 0.333, 0.9995, 0.5839], ["C", 0.1643, 0.1639, 0.5842], ["C", 0.3339, 0.5003, 0.5843], ["C", 0.499, 0.8331, 0.5828], ["C", 0.4975, 0.3309, 0.5845], ["C", 0.6641, 0.6641, 0.5835], ["C", 0.8318, 0.9992, 0.5852], ["C", 0.6656, 0.166, 0.5832], ["C", 0.8325, 0.4981, 0.5834], ["C", 0.9969, 0.8297, 0.5841], ["C", 0.0014, 0.3324, 0.5845], ["Si", 0.1669, 0.6665, 0.5428], ["Si", 0.3333, 0.0003, 0.5427], ["Si", 0.1663, 0.1661, 0.543], ["Si", 0.3338, 0.5003, 0.543], ["Si", 0.4997, 0.833, 0.5423], ["Si", 0.4992, 0.3326, 0.543], ["Si", 0.6657, 0.6659, 0.5427], ["Si", 0.8332, 0.0, 0.5431], ["Si", 0.6664, 0.1665, 0.5423], ["Si", 0.8331, 0.4997, 0.5425], ["Si", 0.9991, 0.8325, 0.5428], ["Si", 0.0005, 0.3329, 0.5429], ["C", 0.1667, 0.5, 0.529], ["C", 0.3333, 0.8333, 0.529], ["C", 0.1667, 1.0, 0.529], ["C", 0.3333, 0.3333, 0.529], ["C", 0.5, 0.6667, 0.529], ["C", 0.5, 0.1667, 0.529], ["C", 0.6667, 0.5, 0.529], ["C", 0.8333, 0.8333, 0.529], ["C", 0.6667, 1.0, 0.529], ["C", 0.8333, 0.3333, 0.529], ["C", 0.0, 0.6667, 0.529], ["C", 0.0, 0.1667, 0.529], ["Si", 0.1667, 0.5, 0.4877], ["Si", 0.3333, 0.8333, 0.4877], ["Si", 0.1667, 1.0, 0.4877], ["Si", 0.3333, 0.3333, 0.4877], ["Si", 0.5, 0.6667, 0.4877], ["Si", 0.5, 0.1667, 0.4877], ["Si", 0.6667, 0.5, 0.4877], ["Si", 0.8333, 0.8333, 0.4877], ["Si", 0.6667, 1.0, 0.4877], ["Si", 0.8333, 0.3333, 0.4877], ["Si", 0.0, 0.6667, 0.4877], ["Si", 0.0, 0.1667, 0.4877], ["C", 0.1667, 0.6667, 0.474], ["C", 0.3333, 0.0, 0.474], ["C", 0.1667, 0.1667, 0.474], ["C", 0.3333, 0.5, 0.474], ["C", 0.5, 0.8333, 0.474], ["C", 0.5, 0.3333, 0.474], ["C", 0.6667, 0.6667, 0.474], ["C", 0.8333, 0.0, 0.474], ["C", 0.6667, 0.1667, 0.474], ["C", 0.8333, 0.5, 0.474], ["C", 0.0, 0.8333, 0.474], ["C", 0.0, 0.3333, 0.474], ["Si", 0.1667, 0.6667, 0.4328], ["Si", 0.3333, 0.0, 0.4328], ["Si", 0.1667, 0.1667, 0.4328], ["Si", 0.3333, 0.5, 0.4328], ["Si", 0.5, 0.8333, 0.4328], ["Si", 0.5, 0.3333, 0.4328], ["Si", 0.6667, 0.6667, 0.4328], ["Si", 0.8333, 0.0, 0.4328], ["Si", 0.6667, 0.1667, 0.4328], ["Si", 0.8333, 0.5, 0.4328], ["Si", 0.0, 0.8333, 0.4328], ["Si", 0.0, 0.3333, 0.4328], ["C", 1.0, 0.5, 0.4192], ["C", 0.1667, 0.8333, 0.4192], ["C", 0.0, 0.0, 0.4192], ["C", 0.1667, 0.3333, 0.4192], ["C", 0.3333, 0.6667, 0.4192], ["C", 0.3333, 0.1667, 0.4192], ["C", 0.5, 0.5, 0.4192], ["C", 0.6667, 0.8333, 0.4192], ["C", 0.5, 1.0, 0.4192], ["C", 0.6667, 0.3333, 0.4192], ["C", 0.8333, 0.6667, 0.4192], ["C", 0.8333, 0.1667, 0.4192], ["Si", 1.0, 0.5, 0.3779], ["Si", 0.1667, 0.8333, 0.3779], ["Si", 0.0, 0.0, 0.3779], ["Si", 0.1667, 0.3333, 0.3779], ["Si", 0.3333, 0.6667, 0.3779], ["Si", 0.3333, 0.1667, 0.3779], ["Si", 0.5, 0.5, 0.3779], ["Si", 0.6667, 0.8333, 0.3779], ["Si", 0.5, 1.0, 0.3779], ["Si", 0.6667, 0.3333, 0.3779], ["Si", 0.8333, 0.6667, 0.3779], ["Si", 0.8333, 0.1667, 0.3779], ["C", 0.1667, 0.6667, 0.3642], ["C", 0.3333, 0.0, 0.3642], ["C", 0.1667, 0.1667, 0.3642], ["C", 0.3333, 0.5, 0.3642], ["C", 0.5, 0.8333, 0.3642], ["C", 0.5, 0.3333, 0.3642], ["C", 0.6667, 0.6667, 0.3642], ["C", 0.8333, 0.0, 0.3642], ["C", 0.6667, 0.1667, 0.3642], ["C", 0.8333, 0.5, 0.3642], ["C", 0.0, 0.8333, 0.3642], ["C", 0.0, 0.3333, 0.3642], ["H", 0.1667, 0.6667, 0.3409], ["H", 0.3333, 0.0, 0.3409], ["H", 0.1667, 0.1667, 0.3409], ["H", 0.3333, 0.5, 0.3409], ["H", 0.5, 0.8333, 0.3409], ["H", 0.5, 0.3333, 0.3409], ["H", 0.6667, 0.6667, 0.3409], ["H", 0.8333, 0.0, 0.3409], ["H", 0.6667, 0.1667, 0.3409], ["H", 0.8333, 0.5, 0.3409], ["H", 0.0, 0.8333, 0.3409], ["H", 0.0, 0.3333, 0.3409], ["Si", 0.0017, 0.5039, 0.0001], ["Si", 0.1655, 0.8343, 0.9998], ["Si", 0.0038, 0.004, 0.9999], ["Si", 0.1695, 0.338, 0.001], ["Si", 0.3344, 0.6672, 0.0002], ["Si", 0.3326, 0.1659, 0.9995], ["Si", 0.5029, 0.5006, 0.9994], ["Si", 0.668, 0.835, 0.0003], ["Si", 0.5002, 0.0023, 0.0007], ["Si", 0.6648, 0.3319, 0.9993], ["Si", 0.8318, 0.6654, 0.9993], ["Si", 0.8342, 0.1715, 0.0018], ["C", 0.1689, 0.6699, 0.014], ["C", 0.3324, 0.0001, 0.0137], ["C", 0.1688, 0.1695, 0.0135], ["C", 0.3378, 0.5026, 0.0139], ["C", 0.5013, 0.835, 0.013], ["C", 0.4992, 0.3326, 0.0132], ["C", 0.6676, 0.6685, 0.0132], ["C", 0.8351, 0.0025, 0.0137], ["C", 0.6668, 0.1685, 0.0142], ["C", 0.8318, 0.4994, 0.0132], ["C", 0.9983, 0.8338, 0.0132], ["C", 0.0012, 0.3365, 0.0141], ["Si", 0.1671, 0.6674, 0.0548], ["Si", 0.3329, 0.9997, 0.0548], ["Si", 0.1673, 0.1671, 0.0548], ["Si", 0.3345, 0.5004, 0.0548], ["Si", 0.4999, 0.8333, 0.0547], ["Si", 0.4995, 0.3329, 0.0545], ["Si", 0.6668, 0.6669, 0.0546], ["Si", 0.8339, 0.0002, 0.055], ["Si", 0.6666, 0.1674, 0.0551], ["Si", 0.8328, 0.4996, 0.0545], ["Si", 0.9993, 0.8331, 0.0546], ["Si", 0.0001, 0.3341, 0.055], ["C", 0.1667, 0.5, 0.0685], ["C", 0.3333, 0.8333, 0.0685], ["C", 0.1667, 1.0, 0.0685], ["C", 0.3333, 0.3333, 0.0685], ["C", 0.5, 0.6667, 0.0685], ["C", 0.5, 0.1667, 0.0685], ["C", 0.6667, 0.5, 0.0685], ["C", 0.8333, 0.8333, 0.0685], ["C", 0.6667, 1.0, 0.0685], ["C", 0.8333, 0.3333, 0.0685], ["C", 0.0, 0.6667, 0.0685], ["C", 0.0, 0.1667, 0.0685], ["Si", 0.1667, 0.5, 0.1098], ["Si", 0.3333, 0.8333, 0.1098], ["Si", 0.1667, 1.0, 0.1098], ["Si", 0.3333, 0.3333, 0.1098], ["Si", 0.5, 0.6667, 0.1098], ["Si", 0.5, 0.1667, 0.1098], ["Si", 0.6667, 0.5, 0.1098], ["Si", 0.8333, 0.8333, 0.1098], ["Si", 0.6667, 1.0, 0.1098], ["Si", 0.8333, 0.3333, 0.1098], ["Si", 0.0, 0.6667, 0.1098], ["Si", 0.0, 0.1667, 0.1098], ["C", 0.1667, 0.6667, 0.1236], ["C", 0.3333, 0.0, 0.1236], ["C", 0.1667, 0.1667, 0.1236], ["C", 0.3333, 0.5, 0.1236], ["C", 0.5, 0.8333, 0.1236], ["C", 0.5, 0.3333, 0.1236], ["C", 0.6667, 0.6667, 0.1236], ["C", 0.8333, 0.0, 0.1236], ["C", 0.6667, 0.1667, 0.1236], ["C", 0.8333, 0.5, 0.1236], ["C", 0.0, 0.8333, 0.1236], ["C", 0.0, 0.3333, 0.1236], ["Si", 0.1667, 0.6667, 0.1647], ["Si", 0.3333, 0.0, 0.1647], ["Si", 0.1667, 0.1667, 0.1647], ["Si", 0.3333, 0.5, 0.1647], ["Si", 0.5, 0.8333, 0.1647], ["Si", 0.5, 0.3333, 0.1647], ["Si", 0.6667, 0.6667, 0.1647], ["Si", 0.8333, 0.0, 0.1647], ["Si", 0.6667, 0.1667, 0.1647], ["Si", 0.8333, 0.5, 0.1647], ["Si", 0.0, 0.8333, 0.1647], ["Si", 0.0, 0.3333, 0.1647], ["C", 1.0, 0.5, 0.1783], ["C", 0.1667, 0.8333, 0.1783], ["C", 0.0, 0.0, 0.1783], ["C", 0.1667, 0.3333, 0.1783], ["C", 0.3333, 0.6667, 0.1783], ["C", 0.3333, 0.1667, 0.1783], ["C", 0.5, 0.5, 0.1783], ["C", 0.6667, 0.8333, 0.1783], ["C", 0.5, 1.0, 0.1783], ["C", 0.6667, 0.3333, 0.1783], ["C", 0.8333, 0.6667, 0.1783], ["C", 0.8333, 0.1667, 0.1783], ["Si", 1.0, 0.5, 0.2196], ["Si", 0.1667, 0.8333, 0.2196], ["Si", 0.0, 0.0, 0.2196], ["Si", 0.1667, 0.3333, 0.2196], ["Si", 0.3333, 0.6667, 0.2196], ["Si", 0.3333, 0.1667, 0.2196], ["Si", 0.5, 0.5, 0.2196], ["Si", 0.6667, 0.8333, 0.2196], ["Si", 0.5, 1.0, 0.2196], ["Si", 0.6667, 0.3333, 0.2196], ["Si", 0.8333, 0.6667, 0.2196], ["Si", 0.8333, 0.1667, 0.2196], ["C", 0.1667, 0.6667, 0.2334], ["C", 0.3333, 0.0, 0.2334], ["C", 0.1667, 0.1667, 0.2334], ["C", 0.3333, 0.5, 0.2334], ["C", 0.5, 0.8333, 0.2334], ["C", 0.5, 0.3333, 0.2334], ["C", 0.6667, 0.6667, 0.2334], ["C", 0.8333, 0.0, 0.2334], ["C", 0.6667, 0.1667, 0.2334], ["C", 0.8333, 0.5, 0.2334], ["C", 0.0, 0.8333, 0.2334], ["C", 0.0, 0.3333, 0.2334], ["H", 0.1667, 0.6667, 0.2567], ["H", 0.3333, 0.0, 0.2567], ["H", 0.1667, 0.1667, 0.2567], ["H", 0.3333, 0.5, 0.2567], ["H", 0.5, 0.8333, 0.2567], ["H", 0.5, 0.3333, 0.2567], ["H", 0.6667, 0.6667, 0.2567], ["H", 0.8333, 0.0, 0.2567], ["H", 0.6667, 0.1667, 0.2567], ["H", 0.8333, 0.5, 0.2567], ["H", 0.0, 0.8333, 0.2567], ["H", 0.0, 0.3333, 0.2567], ["O", 0.1733, 0.3585, 0.9659], ["O", 0.7568, 0.7547, 0.7766], ["O", 0.674, 0.3354, 0.6328], ["O", 0.562, 0.6951, 0.7337], ["Ta", 0.84, 0.016, 0.9466], ["O", 0.4969, 0.4862, 0.6344], ["O", 0.7877, 0.4636, 0.68], ["O", 0.045, 0.2855, 0.8009], ["Ta", 0.0087, 0.6712, 0.9358], ["Ta", 0.1506, 0.983, 0.6561], ["Ta", 0.6765, 0.9992, 0.8787], ["O", 0.7193, 0.4165, 0.8649], ["O", 0.8914, 0.5749, 0.7688], ["Al", 0.9145, 0.7433, 0.7783], ["Ta", 0.781, 0.4018, 0.7887], ["O", 0.7089, 0.2556, 0.758], ["N", 0.6294, 0.4214, 0.8037], ["O", 0.1914, 0.144, 0.6855], ["O", 0.8173, 0.2075, 0.8616], ["O", 0.1823, 0.1807, 0.7454], ["O", 0.9275, 0.3085, 0.6877], ["O", 0.6842, 0.8509, 0.9639], ["O", 0.1737, 0.1694, 0.9067], ["O", 0.2507, 0.428, 0.689], ["Ta", 0.501, 0.8491, 0.6551], ["O", 0.0747, 0.1962, 0.8522], ["O", 0.2243, 0.8062, 0.8219], ["O", 0.1387, 0.64, 0.915], ["O", 0.9895, 0.4923, 0.6331], ["O", 0.5049, 0.017, 0.9653], ["O", 0.8256, 0.6504, 0.9631], ["O", 0.0577, 0.871, 0.7578], ["Ta", 0.1734, 0.5071, 0.9412], ["O", 0.6655, 0.9178, 0.6823], ["O", 0.513, 0.9703, 0.8527], ["N", 0.3698, 0.3946, 0.8597], ["O", 0.5069, 0.9987, 0.6324], ["N", 0.3048, 0.5154, 0.9057], ["O", 0.3349, 0.0225, 0.9173], ["Ta", 0.1883, 0.3111, 0.7747], ["O", 0.1164, 0.8743, 0.6919], ["Ta", 0.4099, 0.8357, 0.8243], ["Ta", 0.2707, 0.8079, 0.7195], ["N", 0.7767, 0.953, 0.8455], ["O", 0.6275, 0.6345, 0.8417], ["O", 0.0324, 0.8509, 0.917], ["O", 0.5242, 0.5023, 0.9639], ["N", 0.313, 0.156, 0.6367], ["O", 0.9286, 0.7912, 0.8164], ["O", 0.3511, 0.6851, 0.6335], ["O", 0.6045, 0.5881, 0.904], ["O", 0.6925, 0.985, 0.7399], ["O", 0.3454, 0.494, 0.7741], ["Ta", 0.8942, 0.1554, 0.8294], ["O", 0.3836, 0.6772, 0.8476], ["O", 0.5328, 0.7617, 0.7988], ["O", 0.3046, 0.9955, 0.7303], ["Ta", 0.4589, 0.6011, 0.8782], ["O", 0.8245, 0.1893, 0.633], ["Al", 0.4536, 0.6764, 0.7634], ["Ta", 0.8413, 0.3509, 0.6552], ["O", 0.0762, 0.4384, 0.8659], ["N", 0.0191, 0.5243, 0.9631], ["O", 0.0011, 0.9828, 0.6341], ["O", 0.1121, 0.6095, 0.7095], ["O", 0.532, 0.3156, 0.9163], ["O", 0.5002, 0.9784, 0.7909], ["Ta", 0.716, 0.85, 0.7146], ["O", 0.149, 0.8362, 0.9641], ["N", 0.009, 0.0184, 0.9617], ["O", 0.342, 0.7438, 0.75], ["O", 0.8054, 0.6444, 0.6326], ["O", 0.007, 0.6755, 0.8645], ["Ta", 0.516, 0.1428, 0.9343], ["O", 0.037, 0.3236, 0.9182], ["O", 0.5622, 0.8068, 0.8901], ["O", 0.6288, 0.1032, 0.9094], ["Ta", 0.9248, 0.4799, 0.8606], ["O", 0.3279, 0.6544, 0.9646], ["Ta", 0.3151, 0.3179, 0.6629], ["O", 0.1589, 0.9899, 0.8527], ["Ta", 0.2569, 0.1828, 0.8422], ["O", 0.6442, 0.8184, 0.6322], ["O", 0.9275, 0.4801, 0.821], ["O", 0.4465, 0.2101, 0.8426], ["Ta", 0.1539, 0.3347, 0.8876], ["O", 0.1688, 0.846, 0.6326], ["Ta", 0.1692, 0.031, 0.9322], ["Ta", 0.7249, 0.797, 0.8151], ["O", 0.1895, 0.3357, 0.6335], ["O", 0.7115, 0.6888, 0.688], ["Ta", 0.1235, 0.0005, 0.7272], ["O", 0.4934, 0.3879, 0.6823], ["O", 0.6507, 0.3221, 0.9632], ["O", 0.8298, 0.0163, 0.9068], ["O", 0.2437, 0.2066, 0.8026], ["Al", 0.078, 0.8159, 0.839], ["Ta", 0.6496, 0.4975, 0.9335], ["Ta", 0.5735, 0.4161, 0.8427], ["O", 0.8304, 0.1668, 0.9655], ["Ta", 0.6808, 0.0771, 0.7739], ["O", 0.0791, 0.361, 0.745], ["Ta", 0.0983, 0.4304, 0.708], ["Ta", 0.6731, 0.5381, 0.6645], ["N", 0.3885, 0.8371, 0.6883], ["O", 0.8085, 0.0172, 0.7938], ["O", 0.8344, 0.5331, 0.9163], ["O", 0.3255, 0.1516, 0.9635], ["O", 0.7714, 0.2188, 0.8074], ["O", 0.9217, 0.9419, 0.7175]]}, "definitions": "The barrier for holes is the channel's valence edge less the insulator's, and that for electrons is the insulator's conduction edge less the channel's. By our own rule, the glass's valence edge passes over one filled level for every 20 anions, which in oxides usually puts it 0.2 to 0.7 eV under the highest, and with nitrogen can put it further. Its conduction edge passes over up to as many empty levels that are spread over fewer than ten atoms.", "run_times": ["r²SCAN and HSE06 on the channel's crystal (8 atoms): 8 s on 16 vCPUs (Intel Xeon).", "melt, quench and vibrations of the glass with PET-MAD, 6 runs (102 atoms): 1,990 to 2,367 s each on 4 vCPUs (AMD EPYC).", "r²SCAN relaxation of the glass in the DFT code, 6 runs (102 atoms): 331 to 698 s each on 16 vCPUs (Intel Xeon).", "levels of the glass in the DFT code, once with HSE06 and twice with dielectric-dependent PBE0, 6 runs (102 atoms): 320 to 874 s each on 16 vCPUs (Intel Xeon).", "melt and quench of the insulator on the channel with PET-MAD, 10 runs (278 atoms): 558 to 1,229 s each on 16 vCPUs (AMD EPYC, Intel Xeon).", "r²SCAN relaxation of the stack in the DFT code, 10 runs (374 atoms): 232 to 810 s each on 16 vCPUs (Intel Xeon)."]}